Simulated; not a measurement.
{"formula": "Ba2Zn3In2", "space_group": "C2/m", "property": "electric field gradients and quadrupole couplings", "method": {"name": "r²SCAN", "program": "dft", "known_error": "In our tests on 74 crystals, 83 quadrupole couplings of various elements lay typically 10% from the measured ones, and within 25% four times in five, though small ones can be far off."}, "notes": ["The gradients are for atoms at rest. Vzz is the tensor's principal value of largest size. A coupling is the size of eQVzz/h, for the isotope's tabulated quadrupole moment Q (Stone, IAEA, INDC(NDS)-0833, 2021). A site's number counts its element's sites in the structure's order.", "Spin–orbit coupling is left out, which can move the gradients at and beside In. In our tests it moved some heavy elements' by next to nothing, and Bi's in Bi₂Se₃ by over half."], "caution": "Some of these results are doubtful; see the notes after them.", "structure": {"cell": {"a": 12.969, "b": 4.606, "c": 7.218, "beta": 105.34}, "sites": [["Ba", "4i", 0.3251, 0, 0.2764], ["Zn", "2a", 0, 0, 0], ["Zn", "4i", 0.0383, 0, 0.36], ["In", "4i", 0.4002, 0, 0.8133]], "relaxed_in": "r²SCAN", "starting_structure": "a calculated one from the Alexandria database"}, "values": {"sites": {"Ba": {"Vzz_1e21_V_per_m2": -4.31, "asymmetry": 0.79, "isotope": "137Ba", "quadrupole_coupling_size_MHz": 24.6, "highest_NQR_line_MHz": 13.5}, "Zn1": {"Vzz_1e21_V_per_m2": 3.98, "asymmetry": 0.3, "isotope": "67Zn", "quadrupole_coupling_size_MHz": 11.7, "highest_NQR_line_MHz": 3.46}, "Zn2": {"Vzz_1e21_V_per_m2": 5.87, "asymmetry": 0.89, "isotope": "67Zn", "quadrupole_coupling_size_MHz": 17.3, "highest_NQR_line_MHz": 4.67}, "In": {"Vzz_1e21_V_per_m2": 6.63, "asymmetry": 0.53, "Vzz_axis": "at 57° to its shortest bond (to Zn)", "isotope": "115In", "quadrupole_coupling_size_MHz": 124, "highest_NQR_line_MHz": 20.2}}}, "ground_state": {"method": "r²SCAN", "program": "dft", "energy_above_hull_meV_per_atom": 92, "magnetic_order": "none"}, "notes_on_the_results": {"notes": ["By Löwdin's projections, In's p orbital along the axis of Vzz holds 0.79 electrons, and the two across it 0.99 each on average. These counts move charge from anions to cations, so they compare only between sites with like neighbours, and to about 0.03 electron. In our tests an imbalance of under 0.2 electron followed the gradient poorly.", "At Ba, Zn1 and Zn2, a coarser mesh of k-points may change the gradient by up to a quarter, or by 0.04 × 10²¹ V/m² where it is small.", "Where the asymmetry is near 1, Vzz's sign and axis say little."]}, "run_times": {"this_property": ["r²SCAN single point with electric field gradients, 2 runs (7 atoms): 16 s (972 k-points) and 34 s (1,920 k-points) on 16 vCPUs (AMD EPYC).", "r²SCAN single point (7 atoms, 512 k-points): 14 s on 16 vCPUs (AMD EPYC).", "Together these used 17 vCPU-minutes."]}}